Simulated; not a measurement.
{"formula": "La5Ge2Sb", "space_group": "I4/mcm", "property": "magnetic ground state among collinear orders", "method": {"name": "r²SCAN", "program": "dft", "known_error": "On metals with no moment on V to Ni or in an f shell in our tests, it told rightly whether a magnet has a net moment or is an antiferromagnet in 4 of 7, gave moments to 7 of 18 that have no magnetic order, and made weak magnets' moments several times too large. Its competing phases and elements may have used any of our builds. Put on one zero, their energies agreed within 0.13 meV per atom in nine of ten, but about one magnetic run in fifty ended in another state."}, "notes": ["The moments are spins alone, and a site's is that within a sphere whose radius is about 0.4 of its atom's shortest bond.", "A label such as La1 counts that element's sites, in the structure's order.", "The values with spin–orbit coupling rest on a further run, with no atom moved and the spins started along c. All the others leave it out.", "The polarisation is averaged over about 0.1 eV.", "r²SCAN can give a metal moments that are too large, or that the real one lacks, and can choose the wrong order."], "caution": "Some of these results are doubtful; see the notes after them.", "structure": {"cell": {"a": 8.345, "c": 14.344}, "sites": [["La", "4c", 0, 0, 0], ["La", "16l", 0.1561, 0.6561, 0.1412], ["Ge", "8h", 0.3512, 0.8512, 0], ["Sb", "4a", 0, 0, 0.25]], "relaxed_in": "r²SCAN", "starting_structure": "a calculated one from the Alexandria database"}, "values": {"magnetic_order": "ferromagnetic", "kind_of_order_is_decided_in_this_method": true, "net_moment_μB_per_formula_unit": 3.63, "magnetisation_T": 0.17, "site_moments_μB": {"La1": 0.28, "La2": 0.27, "Ge": -0.05}, "spin_polarisation_at_fermi_level_percent": 48, "with_spin_orbit": {"sizes_of_spin_moments_μB": {"La": 0.27}, "net_spin_moment_μB_per_formula_unit": 3.66}, "without_it_on_the_same_k_points": {"sizes_of_spin_moments_μB": {"La": 0.27}, "net_spin_moment_μB_per_formula_unit": 3.66}, "list_of_orders": [{"order": "parallel spins", "energy_meV_per_magnetic_atom": 0}, {"order": "spins opposed in none of the La2–La2 pairs at 3.83 Å and all at 4.05 Å (0.2 μB on only 4/5 of the La)", "energy_meV_per_magnetic_atom": 8.2}, {"order": "parallel spins (0.2 μB on only 3/5 of the La)", "energy_meV_per_magnetic_atom": 8.5}, {"order": "parallel spins (0.3 μB on only 1/5 of the La)", "energy_meV_per_magnetic_atom": 19.1}]}, "ground_state": {"method": "r²SCAN", "program": "dft", "energy_above_hull_meV_per_atom": 25}, "notes_on_the_results": {"notes": ["By their coarse meshes of k-points, the list's energies can be several meV off.", "This is the lowest state found from 15 collinear starts. The list's distances and energies, per La, are from rougher runs with fewer k-points, on the structure relaxed from parallel spins. With the two compared states relaxed and with the full k-points, the best other state lies 6.8 meV per La higher. The list leaves out further states, from +21 up.", "It isn't a half-metal: the minority spin has a gap of 0.10 eV, but the Fermi level lies 0.28 eV above it."]}}